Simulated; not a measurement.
{"formula": "CuBSeS", "space_group": "Cc", "property": "phonon spectrum", "method": {"name": "harmonic phonons by finite displacements in r²SCAN", "program": "The DFT code for the forces and phonopy 4.13 for the interpolation, with our own scripts for the force constants and sums", "known_error": "In our tests of r²SCAN on insulators without moments, the highest optical frequency at Γ, without any longitudinal shift, was typically 1.3% from the measured one (91 crystals) and the entropy at 298 K 1.2% (62), with nine in ten within about 6 and 4%, but one soft polar mode was 30% too low."}, "notes": ["The force constants are from frozen waves at 6 distinct wavevectors, on a superlattice that is at least 10 Å across.", "The LO–TO splitting is from Born charges and ε∞ found by perturbation theory with r²SCAN.", "The optical frequencies at Γ are without the shift of the longitudinal modes.", "The sums over the modes are given whether or not the crystal survives to each temperature, and leave out anharmonicity and thermal expansion.", "An instability between the calculated wavevectors could be missed, as could a weak one to a uniform strain.", "The Debye temperature is that of a Debye spectrum with the same mean frequency, and can lie far from the usual one, which rests on the sound waves.", "The dispersion's lines are in the reciprocal axes of the conventional cell, and run from Γ up to the wave that doubles the primitive cell. A point with * is interpolated, which is least sure for the lowest branches, and can make a real mode imaginary. At ζ = 0 the longitudinal modes have their shift for that direction.", "Wavevectors q are in the reciprocal axes of the conventional cell. After ≡ comes the shortest equivalent one.", "The remaining notes are on the crystal's structure and ground state.", "r²SCAN puts Cu's and Ag's filled d levels too high, so such a compound's gap is typically 0.6 to 1.1 eV too narrow, and can close."], "structure": {"cell": {"a": 7.272, "b": 7.272, "c": 5.846, "beta": 127.08}, "sites": [["Cu", "4a", 0, 0.137, 0], ["B", "4a", 0.0228, 0.385, 0.5011], ["Se", "4a", 0.165, 0.1479, 0.7502], ["S", "4a", 0.1161, 0.4019, 0.2516]], "relaxed_in": "r²SCAN", "starting_structure": "a calculated one from the Open Quantum Materials Database"}, "values": {"has_imaginary_modes": false, "highest_frequency_cm-1": 668, "optical_frequencies_at_gamma_cm-1": [90, 91, 121, 146, 173, 182, 220, 222, 230, 257, 315, 316, 338, 340, 376, 506, 540, 558, 591, 620, 630], "highest_longitudinal_frequency_at_gamma_cm-1": 649, "frequencies_at_zone_boundary_cm-1": {"q = (1/2, 1/2, 1/2)": [73, 91, 106, 111, 123, 131, 150, 169, 196, 198, 207, 224, 275, 288, 314, 333, 340, 353, 510, 539, 578, 597, 621, 656], "q = (1/2, 1/2, 0)": [81, 86, 102, 108, 122, 130, 168, 178, 182, 198, 200, 206, 245, 315, 318, 322, 341, 381, 520, 548, 561, 599, 609, 656], "q = (1, 0, 0) ≡ (0, 1, 0)": [82, 89, 92, 99, 102, 106, 151, 191, 198, 200, 214, 218, 240, 296, 314, 328, 341, 389, 531, 568, 583, 609, 615, 631], "q = (1, 0, 1/2)": [84, 84, 94, 94, 107, 107, 163, 163, 201, 201, 213, 213, 286, 286, 319, 319, 357, 357, 547, 547, 597, 597, 627, 627], "q = (0, 0, 1/2)": [86, 86, 99, 99, 116, 116, 170, 170, 205, 205, 212, 212, 271, 271, 311, 311, 353, 353, 520, 520, 588, 588, 668, 668]}, "dispersion_cm-1": {"(ζ, 0, 0)": {"ζ = 0": [0, 0, 0, 90, 91, 121, 146, 173, 183, 220, 222, 230, 257, 315, 316, 338, 340, 376, 522, 540, 558, 591, 630, 632], "ζ = 1/4*": [47, 48, 79, 95, 96, 122, 148, 172, 180, 214, 219, 221, 254, 312, 312, 340, 343, 376, 526, 538, 560, 591, 636, 637], "ζ = 1/2*": [75, 78, 94, 106, 118, 120, 168, 169, 180, 197, 212, 216, 247, 302, 313, 335, 345, 381, 538, 539, 569, 590, 639, 642], "ζ = 3/4*": [80, 88, 100, 103, 109, 110, 155, 184, 194, 196, 215, 218, 240, 294, 324, 325, 341, 387, 536, 557, 578, 601, 628, 635], "ζ = 1": [82, 89, 92, 99, 102, 106, 151, 191, 198, 200, 214, 218, 240, 296, 314, 328, 341, 389, 531, 568, 583, 609, 615, 631]}, "(0, ζ, 0)": {"ζ = 0": [0, 0, 0, 90, 91, 121, 146, 175, 182, 220, 222, 230, 257, 316, 316, 337, 340, 376, 506, 543, 557, 595, 620, 649], "ζ = 1/4*": [36, 39, 67, 90, 96, 123, 146, 169, 184, 214, 217, 229, 256, 312, 318, 333, 342, 378, 506, 544, 560, 590, 621, 647], "ζ = 1/2*": [67, 69, 88, 97, 119, 128, 149, 156, 188, 203, 209, 226, 250, 307, 315, 331, 343, 383, 511, 549, 569, 586, 622, 643], "ζ = 3/4*": [83, 86, 87, 100, 110, 119, 150, 179, 193, 203, 208, 223, 242, 299, 314, 330, 342, 387, 523, 560, 579, 596, 622, 635], "ζ = 1": [82, 89, 92, 99, 102, 106, 151, 191, 198, 200, 214, 218, 240, 296, 314, 328, 341, 389, 531, 568, 583, 609, 615, 631]}, "(0, 0, ζ)": {"ζ = 0": [0, 0, 0, 90, 91, 121, 146, 173, 182, 220, 222, 230, 257, 315, 316, 338, 340, 376, 525, 540, 574, 591, 621, 630], "ζ = 1/8*": [31, 32, 50, 91, 93, 120, 146, 173, 183, 218, 220, 228, 257, 312, 315, 339, 339, 372, 523, 536, 575, 593, 629, 635], "ζ = 1/4*": [59, 60, 85, 94, 100, 119, 150, 173, 187, 214, 216, 223, 256, 305, 312, 332, 343, 364, 519, 530, 578, 594, 647, 650], "ζ = 3/8*": [80, 80, 96, 98, 111, 118, 161, 173, 199, 207, 210, 218, 258, 291, 310, 319, 348, 358, 518, 524, 582, 592, 662, 663], "ζ = 1/2": [86, 86, 99, 99, 116, 116, 170, 170, 205, 205, 212, 212, 271, 271, 311, 311, 353, 353, 520, 520, 588, 588, 668, 668]}}, "density_of_states": {"bin_width_cm-1": 40, "percent_of_modes": [0, 3, 18, 6, 10, 12, 4, 8, 10, 3, 0, 0, 2, 6, 8, 4, 4]}, "mean_frequency_cm-1": 298, "mean_frequency_by_element_cm-1": {"Cu": 136, "B": 541, "Se": 192, "S": 325}, "debye_temperature_of_the_mean_frequency_K": 573, "widest_gap_cm-1": 116, "branch_groups": [{"branches": 6, "range_cm-1": [0, 133], "kinetic_energy_percent": {"Cu": 68, "Se": 22}}, {"branches": 6, "range_cm-1": [145, 230], "kinetic_energy_percent": {"Se": 63, "Cu": 26}}, {"branches": 6, "range_cm-1": [239, 389], "kinetic_energy_percent": {"S": 75, "Se": 12}}, {"branches": 6, "range_cm-1": [505, 668], "kinetic_energy_percent": {"B": 87, "S": 10}}], "zero_point_energy_meV_per_atom": 55.5, "vibrational_free_energy_meV_per_atom": {"50 K": 55, "100 K": 53, "200 K": 41, "298 K": 20, "600 K": -81, "1000 K": -271}, "vibrational_entropy_J_per_K_mol_atoms": {"50 K": 1.9, "100 K": 6.8, "200 K": 16.3, "298 K": 23.8, "600 K": 39.3, "1000 K": 51.6}, "isochoric_heat_capacity_J_per_K_mol_atoms": {"50 K": 4.3, "100 K": 10.2, "200 K": 17.1, "298 K": 20.4, "600 K": 23.6, "1000 K": 24.4}, "isochoric_specific_heat_at_298_K_J_per_g_K": 0.44, "mean_on_site_force_constant_N_per_m": {"Cu": 84, "B": 197, "Se": 206, "S": 225}, "rms_displacement_along_one_axis_at_298_K_Å": {"Cu": 0.099, "B": 0.078, "Se": 0.071, "S": 0.072}, "rms_displacement_along_one_axis_at_0_K_Å": {"Cu": 0.048, "B": 0.058, "Se": 0.037, "S": 0.045}, "rms_displacement_by_axis_at_298_K_Å": {"Cu": {"a": 0.096, "b": 0.098, "c": 0.099}, "B": {"a": 0.078, "b": 0.079, "c": 0.077}, "Se": {"a": 0.069, "b": 0.07, "c": 0.076}, "S": {"a": 0.071, "b": 0.071, "c": 0.068}}}, "ground_state": {"method": "r²SCAN", "program": "dft", "energy_above_hull_meV_per_atom": 35, "magnetic_order": "none"}, "notes_on_the_results": {"notes": ["The zone's boundary is listed only where a wave doubles the cell. The softest mode there has 47% of its kinetic energy on Cu and 45% on Se. Cu moves furthest."]}, "run_times": {"this_property": ["r²SCAN single point, 25 runs (8 atoms, 6×6×6 k-mesh): 22 to 32 s each on 4 vCPUs (AMD EPYC), summing to 12 min.", "r²SCAN single point, 86 runs (16 atoms, 108 k-points): 15 to 33 s each on 16 vCPUs (AMD EPYC), summing to 28 min.", "r²SCAN DFPT permittivity and Born charges with their ground state (8 atoms, 120 k-points, further k-points of its own for the field's response): 25 s on 16 vCPUs (AMD EPYC).", "phonopy, phonon spectrum and thermal properties from given force constants (8 atoms): 3 s on 4 vCPUs (Intel Xeon).", "phonopy, phonon density of states from given force constants (8 atoms): 2 s on 4 vCPUs (Intel Xeon).", "phonopy, phonon dispersion from given force constants (8 atoms): 2 s on 4 vCPUs (Intel Xeon).", "Together these used 8.3 vCPU-hours."]}}